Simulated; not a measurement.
{"formula": "BeSiN2", "space_group": "Pna2_1", "property": "the elastic constants, and the bulk, shear and Young's moduli", "method": {"name": "small strains, starting from the crystal as relaxed in PBEsol", "program": "our DFT code", "run_in": "PBEsol", "as_run": ["Our DFT code strained the relaxed crystal, in PBEsol."], "in_general": "The cell is strained slightly along each independent direction, its atoms are relaxed, and the elastic constants are read from the stresses, in the ground state's own method and magnetic order. The moduli are Hill's means for a dense polycrystal at 0 K. They say how a perfect crystal gives at first, and nothing of when it yields or breaks. Our DFT code, VASP or ABINIT gives the forces and stresses, and our own scripts fit the constants to them. Outside our DFT code they also relax the atoms, and they correct VASP's stress for its cutoff."}, "notes": ["Our DFT code strained the relaxed crystal, in PBEsol."], "values": {"bulk_modulus_in_GPa": 228, "shear_modulus_in_GPa": 174, "Young's_modulus_in_GPa": 416}, "structure": {"cell": {"a": 4.973, "b": 5.741, "c": 4.673}, "sites": [["Be", "4a", 0.083, 0.1252, 0], ["Si", "4a", 0.0856, 0.6251, -0.0007], ["N", "4a", 0.0836, 0.127, 0.3781], ["N", "4a", 0.08, 0.6231, 0.375]], "relaxed_in": "PBEsol", "starting_structure": "a measured one from the Crystallography Open Database"}, "notes_on_the_results": {"notes": ["Elastic constants in GPa (atoms relaxed under strains of about 1%, x along a and y in the plane of a and b): C₁₁ = 498, C₁₂ = 126, C₁₃ = 83.1, C₂₂ = 464, C₂₃ = 81.4, C₃₃ = 515, C₄₄ = 154, C₅₅ = 147, C₆₆ = 180.", "A polycrystal, by Hill's mean: bulk modulus 228 GPa, shear modulus 174 GPa, Young's modulus 416 GPa, Poisson's ratio 0.20."]}, "run_times": {"this_calculation": ["Our DFT code, PBEsol relaxation in a fixed cell for the elastic constants, 6 runs (16 atoms, 150 k-points): from 8 s to 25 s (both of those: 5 steps) on 16 vCPUs, summing to 71 s."]}}